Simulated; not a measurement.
{"formula": "UMo13P9", "space_group": "P-6m2", "property": "orbital make-up of the electronic states", "method": {"name": "r²SCAN, with Löwdin's projections of the states", "program": "our DFT code", "known_error": "In our tests on 61 crystals, our DFT code and VASP agreed within 0.05 eV on a centre and 1 point on a share nine times in ten, but another choice of orbitals often changes a share by 10 to 60% of itself, and typically moves a centre by 0.1 eV, or by 0.3 for an early metal's d and 0.7 for a metal's p."}, "notes": ["Our DFT code projects the states on free atoms' orbitals, made orthogonal by Löwdin's method, and our own script averages over energy, so counts and shares are approximate.", "A shell's centre is the mean energy of the middle 80% of its filled states, over all its element's atoms, and its marks are the means around their 10% and 90% points. Its count includes its share of the bonds, so a formally empty shell has one too.", "Energies are from the Fermi level, and states are counted down to −12 eV, or −17 for U 6d, Mo 4d and P 3p. A shell may have gaps between its marks, so its centre is a mean and needn't be a level. Weight in a distant band can pull a mark far out, and the centre too.", "In reality the 5f states of U are much changed by spin–orbit coupling and by correlation, which are left out, so their figures are only a rough guide.", "Densities of states are of both spins, and are converged to about 5%, except beside narrow peaks and in dips. Those at the Fermi level are averaged over about 0.1 eV, so beside a steep edge they take in its tail.", "The rest of the states lies in shells that aren't named, such as most elements' outer s, or in no orbital, as between the atoms. Most metals' empty p shells aren't projected on, so their neighbours' counts and shares take in part of that weight.", "The d shell of U is wide enough to take in part of the neighbours' states, so its weight in the filled states and at the Fermi level can be too high.", "The remaining notes are on the crystal's structure and ground state.", "A partly filled 5f shell has several states in r²SCAN, and a calculation can end in one that is up to 0.1 eV per atom above the lowest, with another gap and another ranking of the magnetic orders. In our tests, r²SCAN's volumes for metals with moments on uranium ran from 4% too small to 7% too large.", "DFT can miss strong correlation in the 5f bands of uranium, so the real states at the Fermi level may be quite different.", "r²SCAN can give a metal moments that are too large, or that the real one lacks, and can choose the wrong order."], "caution": "The crystal's structure or ground state is in some doubt; see the notes after the results.", "structure": {"cell": {"a": 10.853, "c": 3.301}, "sites": [["U", "1a", 0, 0, 0], ["Mo", "1c", "1/3", "2/3", 0], ["Mo", "3k", 0.5742, 0.4258, 0.5], ["Mo", "3k", 0.8585, 0.1415, 0.5], ["Mo", "6l", 0.0537, 0.3839, 0], ["P", "3j", 0.7673, 0.2327, 0], ["P", "3k", 0.1279, 0.8721, 0.5], ["P", "3k", 0.43, 0.57, 0.5]], "relaxed_in": "r²SCAN", "starting_structure": "a measured one from the Crystallography Open Database"}, "values": {"filled_shells": {"U 6d": {"electrons_per_atom": 2.8, "centre_eV": -3.85, "lower_mark_eV": null, "upper_mark_eV": -1.0}, "U 5f": {"electrons_per_atom": 3.0, "centre_eV": -1.01, "lower_mark_eV": -3.0, "upper_mark_eV": -0.2}, "Mo 4d": {"electrons_per_atom": 5.4, "centre_eV": -3.17, "lower_mark_eV": -7.2, "upper_mark_eV": -0.7}, "P 3p": {"electrons_per_atom": 3.4, "centre_eV": -5.24, "lower_mark_eV": -7.1, "upper_mark_eV": -2.8}}, "states_at_the_fermi_level_per_eV_per_atom": 0.45, "mean_states_per_eV_per_atom_in_ranges_from_the_fermi_level": {"−1.5 to 0 eV": 0.6, "−0.3 to 0 eV": 0.58, "0 to 0.3 eV": 0.51, "0 to 1.5 eV": 0.8}, "shares_at_the_fermi_level_percent": {"Mo 4d": 78, "U 5f": 11, "P 3p": 5, "U 6d": 1, "the rest": 5}, "states_at_the_fermi_level_per_eV_per_atom_of_its_element": {"U 6d": 0.12, "U 5f": 1.13, "Mo 4d": 0.61, "P 3p": 0.059}}, "ground_state": {"method": "r²SCAN", "program": "our DFT code", "energy_above_hull_meV_per_atom": 11, "magnetic_order": "ferromagnetic", "kind_of_order_is_decided_in_this_method": false}, "notes_on_the_results": {"notes": ["Part of U 6d lies far down, among the s bands, which pull its lower mark down to −10.0 eV, so that isn't given as a value.", "Within 1.5 eV of the Fermi level the density of states, per eV and atom and averaged over about 0.1 eV, is highest (1.28) at the upper end of that range. Within 1.5 eV of the Fermi level it is lowest (0.43) at +0.05 eV.", "The remaining notes are on the crystal's structure and ground state.", "The ground state's moments on uranium are the spins alone, without the orbital moments that spin–orbit coupling brings. The real moments on uranium, and their order, may be quite different, and in many such metals they vanish.", "The magnetic order is undecided, since the lowest states are too close to rank with confidence."]}, "run_times": {"this_property": ["Our DFT code, r²SCAN single point with density of states (23 atoms, 176 k-points, 980-point k-mesh for the density of states, spin-polarised): 3.5 min on 16 vCPUs (AMD EPYC)."]}}